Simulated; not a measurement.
{"molecule": "Zr(OiPr)2", "what": "The cross section and rate for the ionisation of diisopropoxozirconium by electrons, with its polarisability, in the gas", "formula": "C6H14O2Zr", "ligands": {"OiPr": "isopropoxo"}, "about": "Each species is calculated as one molecule in vacuum, in its lowest form found. Molecules are chosen to fill series, and some have never been made.", "series": ["The ions of M(OiPr)2, in the gas", "The ions of ZrX2, in the gas", "The ions of Zr(OiPr)ₙ, in the gas"], "method": {"structure": "The lowest form found of the neutral, a singlet, from starts that the learned potential OrbMol-v2 proposed. It was relaxed in ωB97X-D3(BJ), in PySCF.", "cross_section": "The binary-encounter-Bethe (BEB) model of Kim and Rudd (Phys. Rev. A 50, 3954), a formula with no fitted constant, on the binding and kinetic energies of Hartree–Fock orbitals from PySCF 2.15.1. Those are in def2-TZVP. The level with the largest share (95%) of the orbital that ωB97X-D3(BJ)'s ion lacks is moved to ωB97M-V's vertical ionisation energy, as is any that lies above that, and the others keep Hartree–Fock's energies, which are often too deep. The rates depend strongly on those levels, so they're rougher than the peak. It's the total over all the ions that a collision gives, but leaves out excitation followed by autoionisation. Orbitals of like energies are listed together. Atoms beyond Ne have that basis uncontracted, and SBKJC core potentials, after Huo and Kim (Chem. Phys. Lett. 319, 576). Ionisation from those cores is left out.", "on_G₀W₀'s_levels": "The same sum, on ωB97X-D3(BJ)'s orbitals in that basis, with their binding energies from PySCF's G₀W₀ (density-fitted, by analytic continuation), and with no level moved. Each estimates a band of the photoelectron spectrum, without spin–orbit coupling, though beyond about 20 eV a real band often breaks up into satellites. Levels that DFT puts deeper than 40 eV only keep DFT's energies, and are marked so. A level's make-up is Löwdin's, in the free atoms' orbitals. Each spin has levels of its own, which only roughly stand for the ion's multiplets.", "dipole_and_polarisability": "ωB97M-V without its VV10 term, in PySCF, with all electrons in x2c-TZVPPall and diffuse functions. The polarisability is the electronic part alone, from the dipole in small static fields."}, "checks_against_measurements": ["On 1 measured peak cross section of a transition metal's compound, BEB on Hartree–Fock's levels is off by 0.30 Å² (2.0%), but that is too few to judge. BEB on G₀W₀'s levels is off by 9.7%.", "The rates, and the cross sections away from the peak, aren't checked.", "On 23 measured first photoelectron bands of transition metals' compounds (mostly closed shells), G₀W₀ is off by a mean of 0.25 eV (2.6%) and at most 0.7 eV, which passes the limit of 5% that was set beforehand. Their deeper levels aren't checked.", "On 16 measured polarisabilities (of hydrides, halides, three metallocenes and OsO4), ωB97M-V is off by a mean of 0.31 Å³ (3.6%), which passes the limit of 6% that was set beforehand, as do its trends. It had no case like this one, so this counts as unchecked."], "doubts": ["Some of these results are doubtful; see the notes after them."], "vertical_ionisation_energy_eV": {"ωB97M-V": 5.77, "PBE0-D3(BJ)": 5.67, "r²SCAN-D4": 5.63, "B2GP-PLYP-D3(BJ)": 5.66}, "Hartree–Fock_orbitals_[binding_eV,kinetic_eV,electrons]": [[6.6, 21.0, 2, "moved to the ionisation energy"], [11.9, 48.3, 6], [12.1, 47.9, 2], [13.9, 35.4, 6], [14.2, 35.9, 2], [14.7, 31.2, 2], [14.7, 36.6, 4], [14.9, 27.2, 2], [16.3, 35.7, 4], [16.8, 36.3, 4], [17.7, 32.9, 2], [18.0, 35.2, 2], [21.6, 41.0, 4], [25.5, 35.1, 4], [28.1, 42.0, 4], [35.2, 67.7, 4], [40.6, 42.1, 2], [41.9, 42.0, 4], [68.5, 27.7, 2], [305.9, 436.0, 12], [558.8, 794.4, 4]], "BEB_cross_section_Å²": {"8 eV": 1.43, "10 eV": 2.48, "12 eV": 3.29, "15 eV": 5.19, "20 eV": 9.88, "30 eV": 16.9, "50 eV": 22.7, "70 eV": 24.0, "100 eV": 23.4, "200 eV": 18.7, "500 eV": 11.0, "1000 eV": 6.72}, "its_peak": {"eV": 74, "Å²": 24.0}, "BEB_rate_coefficient_for_Maxwellian_electrons_m³_per_s": {"kT = 2 eV": {"value": 3.1e-15, "with_the_methods'_highest_and_lowest_ionisation_energies": [3.1e-15, 3.4e-15]}, "kT = 3 eV": {"value": 1.2e-14, "with_the_methods'_highest_and_lowest_ionisation_energies": [1.2e-14, 1.3e-14]}, "kT = 5 eV": {"value": 4.7e-14, "with_the_methods'_highest_and_lowest_ionisation_energies": [4.7e-14, 4.9e-14]}, "kT = 10 eV": {"value": 1.9e-13, "with_the_methods'_highest_and_lowest_ionisation_energies": [1.9e-13, 1.9e-13]}}, "on_G₀W₀'s_levels": {"G₀W₀_levels_[binding_eV,kinetic_eV,electrons,make-up]": [[5.8, 21.1, 2, "52% Zr 5s, 40% Zr 4d"], [10.6, 51.6, 4, "56% O 2p, 20% C 2p"], [10.8, 51.4, 4, "50% O 2p, 29% C 2p"], [12.9, 35.5, 6, "50% C 2p, 33% H 1s"], [13.2, 35.7, 2, "42% C 2p, 32% H 1s"], [13.7, 37.0, 4, "48% C 2p, 28% H 1s"], [13.8, 32.5, 2, "54% C 2p, 32% H 1s"], [14.0, 27.5, 2, "58% C 2p, 37% H 1s"], [14.9, 34.6, 4, "58% C 2p, 20% O 2p"], [15.4, 38.1, 2, "51% C 2p, 20% O 2p"], [15.6, 34.1, 2, "59% C 2p"], [16.3, 34.7, 4, "50% C 2p, 22% O 2p"], [19.2, 42.2, 2, "27% H 1s, 26% C 2s"], [19.4, 42.4, 2, "26% C 2s, 26% H 1s"], [22.6, 36.0, 4, "48% C 2s, 32% H 1s"], [24.4, 43.8, 4, "50% C 2s, 22% H 1s"], [29.8, 68.3, 4, "56% O 2s"], [36.6, 41.3, 4, "98% Zr 4p"], [37.0, 41.2, 2, "88% Zr 4p"], [60.5, 27.8, 2, "98% Zr 4s", "DFT's"], [280.0, 435.5, 12, "99% C 1s", "DFT's"], [522.7, 793.8, 4, "100% O 1s", "DFT's"]], "BEB_cross_section_Å²": {"8 eV": 1.35, "10 eV": 2.39, "12 eV": 3.62, "15 eV": 6.27, "20 eV": 12.0, "30 eV": 19.8, "50 eV": 26.1, "70 eV": 27.3, "100 eV": 26.4, "200 eV": 20.9, "500 eV": 12.3, "1000 eV": 7.44}, "its_peak": {"eV": 72, "Å²": 27.3}, "BEB_rate_coefficient_for_Maxwellian_electrons_m³_per_s": {"kT = 2 eV": 3.1e-15, "kT = 3 eV": 1.3e-14, "kT = 5 eV": 5.4e-14, "kT = 10 eV": 2.2e-13}, "agreement": "Its first level, at 5.84 eV, is 2% above ωB97M-V's vertical ionisation energy without its spin–orbit shift. Its peak is 14% above that on Hartree–Fock's levels, and its rate at kT = 3 eV is 8% above theirs."}, "in_ωB97M-V": {"dipole_moment_D": 2.11, "mean_polarisability_Å³": 25.6}, "atoms_in_ωB97X-D3(BJ)_Å": "Zr 0.000 0.000 0.000; C 0.998 0.476 -3.758; C 1.785 -0.300 -2.709; C 3.093 0.386 -2.332; O 0.990 -0.474 -1.551; H 1.577 0.572 -4.690; H 0.050 -0.035 -3.985; H 0.767 1.488 -3.387; H 2.008 -1.310 -3.100; H 2.892 1.398 -1.944; H 3.619 -0.187 -1.554; H 3.755 0.476 -3.208; C 0.449 3.551 2.105; C -0.045 3.181 0.712; C 0.904 3.645 -0.389; O -0.219 1.779 0.633; H 0.541 4.644 2.209; H -0.251 3.185 2.871; H 1.435 3.096 2.291; H -1.036 3.641 0.548; H 1.899 3.193 -0.246; H 1.016 4.741 -0.377; H 0.523 3.347 -1.378", "notes_on_the_results": {"doubts": ["The methods disagree on the spin of Zr(OiPr)2: the triplet is lower in r²SCAN-D4, by up to 0.02 eV. The relaxed Zr(OiPr)2 is taken as the singlet in every method.", "In ωB97M-V, Zr(OiPr)2 is a mixture of spins (⟨S²⟩ is 0.46, against 0.00 for a pure singlet), and no energy is corrected for that."]}, "run_times": ["ωB97X-D3(BJ) relaxations of a neutral species, with its vibrations, and its single points in four functionals and with spin–orbit coupling, and its ions at that structure, its Hartree–Fock orbitals and its dipole in small fields, in PySCF (23 atoms): 4,190 s on 8 vCPUs (Intel Xeon).", "ωB97X-D3(BJ) single points of a neutral and its cation, with the neutral's Hartree–Fock orbitals and G0W0 levels, in PySCF (23 atoms): 659 s on 8 vCPUs (AMD EPYC)."]}